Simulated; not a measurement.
{"formula": "Na6PbI8", "space_group": "Fm-3m", "property": "band gap", "method": {"name": "HSE06, without phonons or spin–orbit coupling, but for the values that name the coupling", "program": "dft", "known_error": "In our tests on ten halides of Tl or Pb, HSE06 without spin–orbit coupling missed the measured gap by 0.3 eV on average, either way."}, "notes": ["The change that spin–orbit coupling makes to the gap is from HSE06 made self-consistent with it.", "In our tests on five halides of Tl or Pb, HSE06's gap with the coupling was 0.4 to 1.0 eV narrower than the measured one."], "structure": {"cell": {"a": 12.799}, "sites": [["Na", "24d", 0, 0.25, 0.25], ["Pb", "4a", 0, 0, 0], ["I", "8c", 0.25, 0.25, 0.25], ["I", "24e", 0.2524, 0, 0]], "relaxed_in": "r²SCAN+rVV10", "starting_structure": "a calculated one from the Alexandria database"}, "values": {"band_gap_eV": 3.94, "gap_type": "indirect", "valence_top_at": "W", "conduction_bottom_at": "L", "least_direct_gap_eV": 4.16, "least_direct_gap_at": "L", "band_gap_with_spin_orbit_eV": 3.24, "least_direct_gap_with_spin_orbit_eV": 3.55}, "ground_state": {"method": "r²SCAN+rVV10", "program": "dft", "energy_above_hull_meV_per_atom": 1, "band_gap_eV": 3.54, "band_gap_with_spin_orbit_eV": 2.86, "magnetic_order": "none"}, "run_times": {"this_property": ["HSE06 single point with band energies (15 atoms, 2×2×2 k-mesh, bands at 1 k-point): 15 s on 16 vCPUs (Intel Xeon).", "HSE06+SOC single point with band energies (15 atoms, 2×2×2 k-mesh, bands at 1 k-point): 33 s on 32 vCPUs (AMD EPYC).", "Together these used 22 vCPU-minutes."]}}